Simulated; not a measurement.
{"formula": "MoO3", "space_group": "Pnma", "property": "relaxed structure and ground state", "method": {"name": "optB88-vdW", "program": "VASP 6.6.1", "in_general": "The crystal is relaxed with density functional theory in VASP, a plane-wave PAW code, using optB88-vdW, a nonlocal van der Waals functional, with spin. DFT starts from a learned potential's guess (PET-MAD or PET-OMat) where that lies near the starting structure, and from the starting structure too where the guess goes far. A few collinear magnetic orders are tried wherever a moment survives, and the relaxation keeps the starting symmetry unless such an order lowers it. All this is at 0 K, for perfectly ordered crystals, without zero-point energy, spin–orbit coupling or a Hubbard U. VASP gives the energies, forces and stresses, and our own optimiser moves the atoms and the cell, with the stress corrected for the finite cutoff."}, "structure": {"cell": {"a": 14.149, "b": 3.706, "c": 3.918}, "sites": [["Mo", "4c", 0.1035, 0.25, 0.0727], ["O", "4c", 0.0875, 0.25, 0.5192], ["O", "4c", 0.2221, 0.25, 0.0323], ["O", "4c", 0.4345, 0.25, 0.4991]], "relaxed_in": "optB88-vdW", "starting_structure": "a measured one from the Crystallography Open Database", "before_relaxation": {"space_group": "Pnma", "cell": {"a": 13.86, "b": 3.697, "c": 3.962}, "sites": [["Mo", "4c", 0.1013, 0.25, 0.085], ["O", "4c", 0.0881, 0.25, 0.5211], ["O", "4c", 0.2212, 0.25, 0.0348], ["O", "4c", 0.4361, 0.25, 0.5019]]}}, "values": {"volume_Å3_per_atom": 12.84, "density_g_per_cm3": 4.65, "formation_energy_eV_per_atom": -2.123, "band_gap_eV": 1.81, "least_direct_gap_eV": 2.68, "magnetic_order": "none"}, "measured": ["Measured at an unlisted temperature: a = 13.860 Å, b = 3.697 Å and c = 3.962 Å (Sitepu, Powder Diffraction, 2009; COD 9014987). The relaxed volume is 1.2% larger. In the measured cell, the relaxed fractional coordinates put every atom within 0.06 Å of its measured place."], "notes_on_the_results": {"notes": ["Relaxed MoO₃: space group Pnma, 16 atoms in the primitive cell, 12.84 Å³ per atom, 4.65 g/cm³", "Neighbours: Mo has 6 O at 1.69 to 2.41 Å [MoO₆ octahedron, uneven bonds, angles 73 to 105°]. O1 has 2 Mo at 1.76 and 2.18 Å (167° apart). O2 has 1 Mo at 1.69 Å. O3 has 3 Mo (2 at 1.95 and 1 at 2.41 Å, the nearest two 144° apart). The shortest Mo–Mo distance is 3.51 Å.", "The strongest bonds, judged by their lengths, form layers, and the shortest contact between those is O–O at 2.81 Å.", "Formation energy: −2.123 eV per atom, from bcc Mo (space group Im-3m) and O₂ molecules.", "Magnetism: no moments survive from a start with parallel spins.", "Band gap (optB88-vdW): 1.81 eV, indirect, from the zone-boundary point k = (0, 0.5, 0.5) to Γ. The least direct gap is 2.68 eV, at Γ. Here k is in the reciprocal axes of the conventional cell."]}, "run_times": {"this_calculation": ["VASP, optB88-vdW single point (16 atoms, 24 k-points, spin-polarised, light settings): 55 s on 32 vCPUs (Intel Xeon).", "The learned potential PET-OMat, finite-difference Hessian to precondition DFT's relaxation, 2 runs (16 atoms): 8 to 10 s each on 4 vCPUs (AMD EPYC).", "VASP, optB88-vdW relaxation, 2 runs (16 atoms): 2.9 min (24 k-points, 5 steps) and 3.7 min (112 k-points, 3 steps) on 32 vCPUs (AMD EPYC).", "VASP, optB88-vdW single point with band energies (16 atoms, 50 k-points, bands at 75 k-points): 2.7 min on 32 vCPUs (AMD EPYC).", "Together these used 5.5 vCPU-hours."]}}